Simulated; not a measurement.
{"formula": "Pd2HfSn", "space_group": "Fm-3m", "property": "electron–phonon coupling and superconductivity", "method": {"name": "An attempt at harmonic phonons and their coupling to the electrons by linear response in r²SCAN, without spin–orbit coupling", "program": "dft", "known_error": "In our tests, several metals that have been made had an imaginary phonon in PBEsol, and of the 48 that didn't, three had one in r²SCAN."}, "structure": {"cell": {"a": 6.56}, "sites": [["Pd", "8c", 0.25, 0.25, 0.25], ["Hf", "4a", 0, 0, 0], ["Sn", "4b", 0.5, 0.5, 0.5]], "relaxed_in": "r²SCAN", "starting_structure": "a calculated one from the Materials Cloud three-dimensional crystals database, as copied in the data set Massive Atomic Diversity"}, "values": {"electron_phonon_coupling_lambda": null, "superconducting_temperature_K": null}, "ground_state": {"method": "r²SCAN", "program": "dft", "energy_above_hull_meV_per_atom": 59, "magnetic_order": "none"}, "notes_on_the_results": {"notes": ["No value is given. In r²SCAN it has an imaginary harmonic phonon, of 3.4i meV at q = (0.67, 0.67, 0) in the reciprocal axes of the cell that is given. The crystal may distort, or be held by its atoms' own motion, or the functional may be wrong. A mode this small can also come from too few k-points. In that phonon, Pd has 74% of the atoms' mean square displacement and Sn 19%. Of the mean square motion between Pd and its nearest neighbours (Sn and Hf), 6% is along the bonds and the rest across them."]}, "run_times": {"this_property": ["r²SCAN single point (4 atoms, 5×5×5 k-mesh): 5 s on 4 vCPUs (AMD EPYC).", "r²SCAN relaxation, 2 runs (4 atoms, 2 steps): 7 s (8×8×8 k-mesh) and 15 s (14×14×14 k-mesh) on 4 vCPUs (AMD EPYC).", "r²SCAN DFPT electron–phonon coupling with its ground state, Boltzmann resistivity and Eliashberg equations, stopped early after an imaginary phonon (4 atoms, 9×9×9 k-mesh, 3×3×3 q-mesh): 65 s on 16 vCPUs (AMD EPYC).", "Together these used 19 vCPU-minutes."]}}